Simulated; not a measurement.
{"title": "A matched pair for the selective deposition of Mo: MoOCl₄, with no inhibitor, on Mo(110) and on H-terminated SiC", "precursor": "MoOCl₄ [tetrachlorooxomolybdenum]", "co-reactant": "H₂ [hydrogen]", "series": ["Selective deposition: each precursor, with no inhibitor, on two surfaces. The first is bare Mo(110), and the second is 4H-SiC(0001), with one H on each top Si atom", "Selective deposition: MoOCl₄ [tetrachlorooxomolybdenum], with no inhibitor, on two surfaces. The first is bare Mo(110), and the second is each member in turn"], "method": "Plane-wave PAW DFT, on periodic slabs. Learned potentials quenched any glass and proposed the poses and paths, and r²SCAN+rVV10 refined the lowest, so it gives the structures, bond lengths and charges. The other functionals' energies are single points on those structures, with hybrids only where the slab has a gap. A lower pose or path may exist, and only a few sorts of first reaction were searched.", "known_errors": "Such calculations failed our test of whether they predict a measured selectivity. A kinetic rule, which we fixed beforehand, turned their energies into a call of growth on one surface, on the other, or with no selectivity. It was right for 22 of 50 published cases (44%), where always saying “no selectivity” is right for 25. Of the 25 selective cases it got 6 and had 3 backwards, and it called 9 of the other 25 selective. Where all the functionals agreed it was right for 19 of 38. On 24 further cases it got 11, as does that same guess. This tests the slabs, the energies and that rule together, and says nothing of any one energy's accuracy. The simpler comparisons of rates that are given here weren't tested themselves, and neither they nor the methods' agreement should be read as a forecast of whether or where a film grows. Each surface is one small, ideal patch, which is taken to stay as it is. A rate is that of the most reactive site that was found, however scarce, so a face with few such sites can seem as reactive as one with many. Steps, grain boundaries, dirt, later reactions, the precursor's decomposition in the gas and the growth of nuclei are left out, so a ratio of first steps' rates isn't a film's selectivity. This method's transition states missed our check against measurements: r²SCAN+rVV10 put 18 of 19, mostly of small molecules on silicon and metals, lower against the gas than experiments do, and was off by 0.38 eV on average (76% of their mean size, or 3.7 decades in a rate at 250 °C), and rev-vdW-DF2 by 0.30 eV (59%). A second check judged r²SCAN+rVV10's mean errors by pass marks that we fixed beforehand. Its measurements are mostly of small molecules, and its desorptions mostly of weakly bound ones, near 200 K. The 55 free-energy barriers to desorption from metals were 22% off, mostly too high, which passes, but is no better than guessing one value for all (rev-vdW-DF2 was 30% off, mostly too low, and misses). Without Au and Ag r²SCAN+rVV10's error is 32%, which would miss. The 31 on bare oxides and graphite were 18% off, which passes (rev-vdW-DF2 was 29% off, and misses). The 20 prefactors of desorption were 1.5 decades off, mostly too high, which only just passes, but is no better than guessing one value for all. The 16 free-energy barriers to a first reaction on metals were 26% off, mostly too low, which misses (rev-vdW-DF2 was 26% off, mostly too low, and misses). The 14 free-energy barriers to a layer's decomposition on metals were 51% off, mostly too high, which misses, and is no better than guessing one value for all (rev-vdW-DF2 was 50% off, and misses). The worst was four times too high, in a perfect layer that left its fragments no free site, and 3 more layers gave no value. The 10 chances that a precursor reacts at a collision were 4.2 decades off, too high in 8, which misses, and is no better than guessing one value for all (rev-vdW-DF2 was 4.0 decades off, too high in 8, and misses). About half of those references are our estimates from the dose that saturates a face, whereas the calculation is for its best site. The 12 chances that H₂ or CH₄ reacts at a collision with a metal were 1.6 decades off, too high in 12, which passes (rev-vdW-DF2 was 1.0 decades off, too high in 10, and passes). The 43 full layers' densities were 27% off, which misses. On metals the outcome was right for 42 of 43 molecules that react on heating, and 18 of 27 that leave whole, which misses. Another 5 of its slowest cases hadn't ended. No rate was checked for a precursor of Mo, Ru or Hf, on a native oxide, or for any precursor on a layer.", "definitions": "Energies are electronic ones, in eV, with no zero-point term. A binding energy, a top and a reaction energy count from the surface and the molecule apart, and are negative where they lie lower. A reaction's top is its highest saddle, or what stands in for one, and its products may lie higher still. Its barrier is that top above the whole molecule's bound state, as it's given. No barrier was searched between that state and the gas or a path's start, so the desorption barrier is taken as the binding's size. A reaction's values are those of the site where its path was followed, and its product may lie lower at another. A table of the fastest reaction's rates takes each method's own fastest at each temperature. A star marks what is bound to the surface, and ·H a molecule or ligand that has taken up a hydrogen.", "rates": {"about": "Rates are by transition-state theory, from each named method's energies on r²SCAN+rVV10's structures, with a value for each temperature. The spread is the range of the methods' logarithms. rev-vdW-DF2 and optB88-vdW are close kin, so their agreement shows little. Gases are ideal, with their translation, rigid rotation, symmetry number and spin. Calculated vibrations are r²SCAN+rVV10's harmonic ones, of the whole molecule and of the surface's light atoms that it engages. A small imaginary one counts as real, and any under 50 cm⁻¹ is raised to that. Estimated vibrations come from a rule of ours, which turns a gas's rigid motions into soft vibrations and is fitted to calculated ones, so their prefactors are only typical ones. On 919 calculated states, most of them outside that fit, it misses the free energy's thermal part by 12% on average (about 13-fold in a rate at 280 °C), and by far more with bulky ligands, so it's shifted to match a like calculated state where there is one. Every site is taken to cover 0.2 nm², to match the calculated one, to ignore its neighbours and to trap each molecule that strikes it while it's empty. Desorption follows from that by detailed balance. “At once” marks a constant over kT/h, about 10¹³ s⁻¹, where this theory fails and no spread is given. A reaction's rate is how fast an unreacted site is converted for good, if that were its only reaction. A product can fall back until its by-product leaves, or until a further step uses it up, which is assumed to take a second. Only the time that a site spends unreacted is counted, so a rate can exceed that step's. An H atom that splits off an arriving molecule on a metal is assumed not to return. The rate includes the wait for a molecule, so it can't exceed the collisions, and methods that all reach that limit may still differ on the barrier. Tunnelling, other conformers and a weakly bound molecule's free gliding are left out, so the spread isn't the whole error. These are single steps on an ideal face, and not rates of growth.", "celsius": [250, 400, 550], "pressures_Pa": {"precursor": 10, "co-reactant": 100}}, "surfaces": {"Mo(110)": {"is": "bare Mo(110)", "work_function_eV": {"r²SCAN+rVV10": 4.74}}, "H-terminated SiC": {"is": "4H-SiC(0001), with one H on each top Si atom", "note": "It ends on a hexagonally stacked bilayer, which is one of this polytype's two sorts of terrace.", "slab's_band_edges_from_the_vacuum_eV": {"r²SCAN+rVV10": {"highest_filled": -6.14, "lowest_empty": -3.3}, "HSE06-D3(BJ)": {"highest_filled": -6.51, "lowest_empty": -3.08}}}}, "precursor_on_the_clean_surfaces": {"Mo(110)": {"cell": "1.12 nm², 64 atoms before the gas, 3×3 k-points and 540 eV", "doubts": ["Some of these results are doubtful; see the notes after them."], "whole_molecule": "No adsorbed state in which it stays whole is given.", "fastest_reaction_by_r²SCAN+rVV10_at_400_C": {"equation": "MoOCl₄ → MoOCl₃* + Cl*", "doubts": ["Some of these results are doubtful; see the notes after them."], "sort": "scission of its Mo–Cl bond", "bader_charge_of_the_gas's_atoms_at_its_end_e": -2.13, "reaction_energy_eV": {"r²SCAN+rVV10": -7.1, "rev-vdW-DF2": -6.48, "optB88-vdW": -6.42, "spread": "0.68 eV (10%)"}, "vibrations": "calculated", "notes_on_the_results": {"doubts": ["No barrier was found on the path to its product, so its rate is an upper limit."]}}, "log10_rate_of_the_fastest_reaction_per_site_per_second": {"r²SCAN+rVV10": [4.2, 4.1, 4.1], "rev-vdW-DF2": [4.2, 4.1, 4.1], "optB88-vdW": [4.2, 4.1, 4.1], "spread": [0.0, 0.0, 0.0]}, "other_reactions": [{"equation": "MoOCl₄ → MoCl₄* + O*", "doubts": ["Some of these results are doubtful; see the notes after them."], "r²SCAN+rVV10": {"top_eV": -6.28, "reaction_energy_eV": -8.04}, "notes_on_the_results": {"doubts": ["Its saddle is DFT's version of a proposed path's top, and wasn't joined to the reactants and the product, so a higher one may lie on the way.", "Its reaction energy is that of a lower form of the product, to which no way was calculated."]}}], "notes_on_the_results": {"doubts": ["No bound state of the whole molecule was found.", "The search for poses also met a reacted state (MoOCl₄ → MoOCl* + Cl* + Cl* + Cl*) at about -8.4 eV in r²SCAN+rVV10, below the bound molecule and every product on the surface that is given. No path to it is given, so the molecule may be held more firmly than these values and rates suggest."]}}, "H-terminated SiC": {"cell": "0.98 nm², 120 atoms before the gas, 1×1 k-points and 540 eV", "doubts": ["Some of these results are doubtful; see the notes after them."], "whole_molecule": {"held_by": "no bond or hydrogen bond, going by distances", "shortest_distances_Å": {"its Cl to the face's H": 3.07}, "bader_charge_of_the_bound_molecule_e": -0.03, "binding_energy_eV": {"r²SCAN+rVV10": -0.4, "rev-vdW-DF2": -0.39, "optB88-vdW": -0.54, "HSE06-D3(BJ)": -0.65, "spread": "0.26 eV (65%)"}, "vibrations": "calculated", "desorption": {"log10_rate_constant_per_second": {"r²SCAN+rVV10": ["at once", "at once", "at once"], "rev-vdW-DF2": ["at once", "at once", "at once"], "optB88-vdW": [12.3, "at once", "at once"], "HSE06-D3(BJ)": [11.3, 12.4, 13.1]}}}, "fastest_reaction_by_r²SCAN+rVV10_at_400_C": {"equation": "Si–H* + MoOCl₄ → Si–(MoOCl₄·H)*", "doubts": ["Some of these results are doubtful; see the notes after them."], "sort": "addition of the face's Si–H to its oxo ligand", "lengths_at_its_top_Å": {"Si–H, parting": 1.76, "H–Mo, forming": 1.9, "O–Si, forming": 2.13}, "bader_charge_of_the_gas's_atoms_at_its_end_e": -0.84, "barrier_eV": {"r²SCAN+rVV10": 1.62, "rev-vdW-DF2": 1.55, "optB88-vdW": 1.6, "HSE06-D3(BJ)": 1.52, "spread": "0.10 eV (6%)"}, "top_eV": {"r²SCAN+rVV10": 1.22, "rev-vdW-DF2": 1.16, "optB88-vdW": 1.06, "HSE06-D3(BJ)": 0.87, "spread": "0.35 eV (29%)"}, "reaction_energy_eV": {"r²SCAN+rVV10": -0.38, "rev-vdW-DF2": -0.27, "optB88-vdW": -0.42, "HSE06-D3(BJ)": -0.81, "spread": "0.54 eV (142%)"}, "vibrations": "calculated", "log10_prefactor_per_second_at_400_C": 11.6, "notes_on_the_results": {"doubts": ["By r²SCAN+rVV10 at 400 °C its product mostly falls back, so its rate rests on the assumed further step, and would be higher if that is quicker."]}}, "log10_rate_of_the_fastest_reaction_per_site_per_second": {"r²SCAN+rVV10": [-13.1, -11.1, -9.6], "rev-vdW-DF2": [-12.6, -11.3, -9.2], "optB88-vdW": [-11.6, -10.5, -8.6], "HSE06-D3(BJ)": [-9.8, -8.1, -7.6], "spread": [3.3, 3.2, 2.0]}, "other_reactions": [{"equation": "Si–H* + MoOCl₄ → Si–Cl* + MoHOCl₃", "r²SCAN+rVV10": {"top_eV": 1.49, "reaction_energy_with_the_by_product_in_the_gas_eV": -0.35}}, {"equation": "Si–H* + MoOCl₄ → Si–MoOCl₃* + HCl", "doubts": ["Some of these results are doubtful; see the notes after them."], "r²SCAN+rVV10": {"top_eV": 2.23, "reaction_energy_with_the_by_product_in_the_gas_eV": 1.84}, "notes_on_the_results": {"doubts": ["Another proposed path, which might be lower, came to nothing in DFT.", "The total spin changes on its way, and that crossing wasn't calculated."]}}], "notes_on_the_results": {"doubts": ["In r²SCAN+rVV10 the bound molecule closes the slab's gap, so part of an electron has probably moved between them, and the binding may depend more than usual on the cell and the functional."]}}}, "co_reactant_on_the_clean_surface": {"Mo(110)": {"cell": "1.12 nm², 64 atoms before the gas, 3×3 k-points and 510 eV", "whole_molecule": {"held_by": "2 bonds between its H and the face's Mo", "shortest_distances_Å": {"its H to the face's Mo": 1.88}, "its_most_stretched_bond": "H–H, by 17%", "bader_charge_of_the_bound_molecule_e": -0.17, "binding_energy_eV": {"r²SCAN+rVV10": -0.5, "rev-vdW-DF2": -0.4, "optB88-vdW": -0.35, "spread": "0.15 eV (30%)"}, "vibrations": "calculated", "desorption": {"log10_prefactor_per_second_at_400_C": 14.4, "log10_rate_constant_per_second": {"r²SCAN+rVV10": [10.2, 11.2, 11.7], "rev-vdW-DF2": [11.1, 11.9, 12.3], "optB88-vdW": [11.6, 12.3, 12.6], "spread": [1.4, 1.1, 0.9]}}}, "fastest_reaction_by_r²SCAN+rVV10_at_400_C": {"equation": "H₂ → H* + H*", "doubts": ["Some of these results are doubtful; see the notes after them."], "sort": "scission of its H–H bond", "lengths_at_its_top_Å": {"H–H, parting": 1.06}, "bader_charge_of_the_gas's_atoms_at_its_end_e": -0.98, "barrier_eV": {"r²SCAN+rVV10": 0.05, "rev-vdW-DF2": 0.07, "optB88-vdW": 0.08, "spread": "0.03 eV"}, "top_eV": {"r²SCAN+rVV10": -0.45, "rev-vdW-DF2": -0.34, "optB88-vdW": -0.27, "spread": "0.18 eV (40%)"}, "reaction_energy_eV": {"r²SCAN+rVV10": -1.62, "rev-vdW-DF2": -1.41, "optB88-vdW": -1.33, "spread": "0.29 eV (18%)"}, "vibrations": "calculated", "log10_prefactor_per_second_at_400_C": 13.0, "notes_on_the_results": {"doubts": ["By r²SCAN+rVV10 at 400 °C its H could return within a second, so its rate holds only if that H is carried off."]}}, "log10_rate_of_the_fastest_reaction_per_site_per_second": {"r²SCAN+rVV10": [6.2, 6.2, 6.1], "rev-vdW-DF2": [6.2, 6.1, 6.0], "optB88-vdW": [6.2, 6.0, 5.9], "spread": [0.0, 0.2, 0.2]}}}, "comparison": {"about": "These are calculated steps on ideal slabs, and no forecast of whether or where a film grows, even where the methods agree. A rule that we built on such steps called 22 of 50 published cases of selective deposition rightly (44%), where always saying “no selectivity” gets 25. What follows comes from the same states as the rates above. The precursor's uptake is how often an empty site gains it for at least a second. Where the bound molecule stays that long, every collision is assumed to count, less any that a calculated saddle before that state turns back. Otherwise it's the collisions times the chance of its likeliest reaction that leaves its central atom there. It has a range where a product can fall back or carry that atom off, or where the whole molecule, if it ignored its neighbours, would fill most sites but leaves within a second, as the further step that uses that state up takes a second or no time. Where r²SCAN+rVV10 has a by-product leave within that second, its calculated exit is the further step, and gives no range.", "log10_of_the_precursor's_uptake_on_Mo(110)_over_that_on_H-terminated SiC": {"r²SCAN+rVV10": [17.2, 15.3, "12.6 to 15.5"], "rev-vdW-DF2": [16.7, "14.0 to 16.0", "12.3 to 16.2"], "optB88-vdW": [15.7, "13.3 to 14.9", "11.7 to 15.2"], "spread": [1.5, 2.0, 1.0]}, "at_400_C": "By r²SCAN+rVV10, on Mo(110) the precursor is taken up by reacting (MoOCl₄ → MoOCl₃* + Cl*), at about 10^4 s⁻¹. On Mo(110) DFT didn't search for a barrier on the way to that path's start, so the rate may be too high. On H-terminated SiC the precursor is taken up by reacting (Si–H* + MoOCl₄ → Si–(MoOCl₄·H)*), at under 10^-10 s⁻¹. Its calculated uptake is at least tenfold faster on Mo(110) by all 3 methods."}, "run_times": {"about": "Measured hours of all the calculations that this pair draws on, most of which other records share. A card is a GPU.", "programs": ["dft", "dft", "PET-MAD-S 1.6.0", "simple-dftd3 1.7"], "r²SCAN+rVV10": {"core_hours": 373.63, "card_hours": 0.03}, "rev-vdW-DF2": {"core_hours": 20.31}, "optB88-vdW": {"core_hours": 21.47}, "HSE06-D3(BJ)": {"core_hours": 39.32}, "searches, and other runs": {"core_hours": 121.43, "card_hours": 0.08}}}